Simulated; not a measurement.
{"conductor": "Cu (fcc)", "boundary": "Σ5 (001) twist boundary", "disorientation_deg": 36.9, "guest": "O", "series": ["The resistance that guests add to the Σ5 (001) twist boundary of Cu (fcc)", "The resistance that O adds to conductors' grain boundaries"], "method": "Landauer transmission at zero bias between two semi-infinite perfect crystals, from plane-wave PAW DFT in our DFT code, in r²SCAN, PBEsol and LAK (the meta-GGA of Lebeda, Aschebrock and Kümmel), all on one structure. The junction's potential comes from a slab of 271 atoms, with about 15 Å or more of each crystal, k-points that span 38 Å or more, a Gaussian smearing of 0.1 eV and no search for lower electronic states. Each crystal's potential comes from a bulk run of its own. The plane waves fade out smoothly around 540 eV in r²SCAN, 510 eV in PBEsol and 570 eV in LAK. The conductance per area, G, is averaged over the electrons' energies at 300 K, with the atoms at rest, and is summed over 397 inequivalent k-points in r²SCAN, which the program refined. With G₁ and G₂ the perfect crystals' ballistic conductances, the specific resistance is 1/G − (1/G₁ + 1/G₂)/2, a formula that takes the arriving electrons' directions to be randomised. 1 fΩ m² is 10⁻¹⁵ Ω m². Those sizes and methods are of the cell with 1.56 guests per nm². The clean boundary has the same cutoffs, in its own repeat.", "structure_found_by": "The clean boundary is flat, ordered and at 0 K. 11,328 trials on interatomic potentials, ranked by the learned potential PET-MAD, proposed its forms. r²SCAN relaxed the best in a periodic bicrystal, whose boundaries are about 14 Å apart, and this is the lowest that ended soundly, or the simplest that ties with it. It was then set between two perfect crystals at r²SCAN's lattice, which were held at the offset of that bicrystal's grains, and r²SCAN relaxed the 22 Å between them again, in a slab with about 7 Å or more of each. At 1.56 guests per nm², a learned potential proposed the guest's sites, r²SCAN relaxed 12 of them, and the lowest sound one was taken. Every cell was relaxed as a bicrystal with guests at one of its two boundaries, whose grains could part and slide, and then between perfect crystals as the clean one was. The guests are an ordered array, and not a random one. The dilute guest had no moment over 0.1 μB, so no cell has spin.", "tests": "On 15 ordered grain boundaries in 11 conductors, 25 Å of each crystal in the slab changed the resistance by at most 0.5%. Relaxing a region about 10 Å thicker around each of those boundaries changed its resistance by at most 2%. As a second code, SIESTA with TBtrans repeated 200 of our smaller ordered boundaries in PBEsol, on the same structures and by the same formula. Of those, 95 had a guest, and 183 were drawn at random. It gave no result on 2 more. Our DFT code's whole resistance differed from SIESTA's by a median 1.3%, and by at most 20%. In seven null tests, in which the guest was the host's own atom in a shaken supercell, the resistance came within 1.5% of the clean boundary's, and our margin for a real change is twice that. Without the refined run, what the guests add in the main method moved by a median 0.2% of the clean boundary's resistance, and by at most 3%, in 51 cells of 19 cases. A null test at copper's coherent twin was then 3.6% off, so without that run the margin is 7% at a boundary that reflects under a tenth.", "lab_check": "We found no usable measurement of what a known amount of an impurity adds to a boundary's resistance. On elemental metals' clean boundaries this method missed its lab check, as in earlier studies, since real polycrystals resisted up to several times as much.", "the_dilute_site": {"about": "In r²SCAN, PBEsol and RPBE, on r²SCAN's structures, scaled to each method's lattice, at a fixed length and at 0 K. A negative energy favours the boundary over the guest's lowest site in the bulk. In 20 tests, twice the area moved such an energy by about 0.04 eV on average (3 to 6% of the mean size), and by 0.2 eV at most. The lab check above isn't of these energies.", "sort": "an added atom", "distance_from_the_boundary's_plane_A": 2.05, "segregation_energy_eV": {"r²SCAN": -0.85, "PBEsol": -0.82, "RPBE": -0.72}}, "by_coverage": [{"guests_per_nm2": 1.56, "guests'_spacing_along_their_rows_and_between_those_A": [8.0, 8.0], "doubts": ["Some of these results are doubtful; see the notes after them."], "results": {"r²SCAN": {"specific_resistance_fOhm_m2": 0.289, "conductance_per_fOhm_m2": 0.8387, "perfect_crystal's_ballistic_conductance_per_fOhm_m2": 1.11, "percent_of_channels_reflected": 24.2, "percent_that_must_reflect_for_want_of_a_channel_at_the_same_wavevector_of_this_cell": 2.0, "program's_estimate_of_the_k_sum's_error_in_the_conductance_percent": 0.3}, "PBEsol": {"specific_resistance_fOhm_m2": 0.285, "conductance_per_fOhm_m2": 0.8432, "perfect_crystal's_ballistic_conductance_per_fOhm_m2": 1.11, "percent_of_channels_reflected": 24.0, "percent_that_must_reflect_for_want_of_a_channel_at_the_same_wavevector_of_this_cell": 2.0, "program's_estimate_of_the_k_sum's_error_in_the_conductance_percent": 0.3}, "LAK": {"specific_resistance_fOhm_m2": 0.292, "conductance_per_fOhm_m2": 0.8347, "perfect_crystal's_ballistic_conductance_per_fOhm_m2": 1.1, "percent_of_channels_reflected": 24.4, "percent_that_must_reflect_for_want_of_a_channel_at_the_same_wavevector_of_this_cell": 2.0, "program's_estimate_of_the_k_sum's_error_in_the_conductance_percent": 0.3}}, "clean_boundary's_specific_resistance_fOhm_m2": {"r²SCAN": 0.158, "PBEsol": 0.16, "LAK": 0.156}, "added_resistance_fOhm_m2": {"r²SCAN": 0.131, "PBEsol": 0.124, "LAK": 0.136}, "added_as_percent_of_the_clean": {"r²SCAN": 83, "PBEsol": 78, "LAK": 87}, "agreement": "All 3 methods with a value have it raise the resistance, by 78% to 87%.", "in_r²SCAN": {"guest's_neighbours_within_1.25_times_its_shortest_bonds_A": {"Cu": [1.99, 2.01, 2.03, 2.05, 2.07, 2.13]}, "widening_over_the_clean_boundary_A": 0.09, "grains'_slide_from_the_start_A": 0.04, "largest_change_in_a_distance_under_3.5_A_from_the_start_A": 0.03, "guest's_Bader_charge_e": -1.13}, "notes_on_the_results": {"doubts": ["In r²SCAN and PBEsol and LAK this cell or the clean one lacks the second, refined self-consistent run, so their difference is less sure."]}}], "the_boundary": {"about": "In r²SCAN, for the clean boundary in the periodic bicrystal. A bond joins atoms within 3.05 Å. An atom is disturbed if its neighbours lie, as a root mean square, over a tenth of the shortest bond from their places in either grain.", "lattice_constants_A": [3.576, 3.576, 3.576], "energy_J_m2": 0.824, "excess_volume_A3_per_A2": 0.3, "repeat's_area_A2": 32.0, "the_boundary's_plane_is": "no mirror or glide plane", "disturbed_atoms_per_nm2": 31.3, "net_bonds_missing_per_nm2": 25.0, "shortest_distances_A": {"bicrystal": {"Cu–Cu": 2.35}, "bulk": {"Cu–Cu": 2.53}}}, "structure_at_1.56_guests_per_nm2": {"guest's_place_among_the_atoms_between_counted_from_0": 50, "repeat_in_the_plane_A": [[5.6536, 5.6536, 0.0], [-5.6536, 5.6536, 0.0]], "lower_crystal": {"fills_the_heights_below_A": 2.82, "vectors_A": [[-1.1307, 2.2614, 0.0], [-2.2614, -1.1307, 0.0], [1.6961, -0.5654, 1.7878]], "atoms_A": [["Cu", 4.23, 1.406, 7.289]]}, "atoms_between_A": [["Cu", 0.836, 2.538, 3.71], ["Cu", 4.228, 7.061, 3.709], ["Cu", 1.968, 5.929, 3.71], ["Cu", -0.295, 4.799, 3.711], ["Cu", -2.555, 3.669, 3.711], ["Cu", 0.838, 8.189, 3.709], ["Cu", -1.425, 7.061, 3.711], ["Cu", -3.685, 5.931, 3.71], ["Cu", -0.294, 10.452, 3.708], ["Cu", 3.097, 3.667, 3.711], ["Cu", -3.123, 7.626, 5.498], ["Cu", 0.268, 0.84, 5.494], ["Cu", 3.662, 5.363, 5.492], ["Cu", 1.399, 4.233, 5.498], ["Cu", -0.862, 3.103, 5.496], ["Cu", 2.532, 7.625, 5.499], ["Cu", 0.273, 6.495, 5.492], ["Cu", -1.991, 5.367, 5.499], ["Cu", 1.4, 9.887, 5.492], ["Cu", -0.857, 8.757, 5.495], ["Cu", -1.417, 7.071, 7.277], ["Cu", 0.831, 2.543, 7.278], ["Cu", -3.69, 5.923, 7.279], ["Cu", 4.22, 7.054, 7.279], ["Cu", 1.967, 5.922, 7.281], ["Cu", -0.299, 10.444, 7.28], ["Cu", 3.1, 3.674, 7.28], ["Cu", -0.301, 4.803, 7.283], ["Cu", 0.842, 8.192, 7.283], ["Cu", -2.561, 3.673, 7.281], ["Cu", 0.257, 0.83, 9.026], ["Cu", -3.122, 7.633, 9.035], ["Cu", -0.875, 3.105, 9.062], ["Cu", 2.533, 7.618, 9.061], ["Cu", -1.985, 5.381, 9.063], ["Cu", 0.28, 6.497, 9.066], ["Cu", 1.391, 4.238, 9.072], ["Cu", -0.851, 8.755, 9.085], ["Cu", 1.39, 9.89, 9.091], ["Cu", 3.667, 5.353, 9.097], ["Cu", -3.557, 5.98, 10.809], ["Cu", -0.312, 4.818, 10.821], ["Cu", 3.031, 3.612, 10.852], ["Cu", 4.129, 7.132, 10.853], ["Cu", 0.819, 2.563, 10.856], ["Cu", 0.899, 8.127, 10.858], ["Cu", -2.609, 3.692, 10.904], ["Cu", -1.385, 7.142, 10.917], ["Cu", 2.012, 5.905, 10.925], ["Cu", -0.374, 10.276, 10.974], ["O", 0.296, 0.729, 11.665], ["Cu", 1.3, 4.233, 12.636], ["Cu", -1.933, 5.403, 12.636], ["Cu", 0.269, 6.425, 12.64], ["Cu", -0.912, 3.235, 12.658], ["Cu", 2.479, 7.681, 12.861], ["Cu", -3.042, 7.672, 12.882], ["Cu", 0.195, 8.817, 13.056], ["Cu", 3.675, 4.274, 13.07], ["Cu", -4.319, 5.367, 13.118], ["Cu", 4.672, 6.495, 13.19], ["Cu", -0.321, 4.828, 14.62], ["Cu", -3.696, 3.707, 14.776], ["Cu", 2.966, 5.956, 14.788], ["Cu", -1.462, 8.175, 14.8], ["Cu", 0.796, 1.49, 14.808], ["Cu", -2.626, 5.995, 14.839], ["Cu", 1.959, 3.656, 14.842], ["Cu", 0.811, 7.134, 14.845], ["Cu", -1.518, 2.552, 14.862], ["Cu", -0.348, 10.467, 14.874], ["Cu", 0.214, 3.155, 16.576], ["Cu", 1.332, 5.387, 16.576], ["Cu", -0.9, 6.502, 16.576], ["Cu", -2.023, 4.276, 16.577], ["Cu", 4.738, 6.528, 16.598], ["Cu", -4.297, 5.395, 16.603], ["Cu", 3.605, 4.265, 16.609], ["Cu", 0.219, 8.783, 16.614], ["Cu", 2.471, 7.664, 16.622], ["Cu", -3.167, 7.654, 16.626], ["Cu", 3.04, 5.961, 18.38], ["Cu", -0.347, 10.486, 18.379], ["Cu", -1.474, 2.575, 18.38], ["Cu", 0.78, 1.443, 18.38], ["Cu", -2.601, 5.956, 18.385], ["Cu", 1.92, 9.357, 18.385], ["Cu", 1.908, 3.702, 18.386], ["Cu", -1.474, 8.217, 18.387], ["Cu", 0.778, 7.082, 18.389], ["Cu", -0.345, 4.828, 18.389], ["Cu", 2.48, 7.656, 20.164], ["Cu", 1.349, 5.393, 20.173], ["Cu", 0.217, 3.132, 20.173], ["Cu", 4.74, 6.526, 20.167], ["Cu", 3.611, 4.265, 20.166], ["Cu", -3.176, 7.656, 20.167], ["Cu", -4.306, 5.398, 20.168], ["Cu", 0.219, 8.789, 20.167], ["Cu", -0.914, 6.525, 20.174], ["Cu", -2.043, 4.264, 20.172], ["Cu", -1.481, 2.566, 21.956], ["Cu", 3.044, 5.961, 21.954], ["Cu", 1.915, 3.698, 21.956], ["Cu", 0.782, 1.437, 21.956], ["Cu", -0.349, 10.483, 21.955], ["Cu", -1.479, 8.223, 21.953], ["Cu", -2.612, 5.96, 21.957], ["Cu", 1.913, 9.352, 21.954], ["Cu", 0.783, 7.092, 21.955], ["Cu", -0.349, 4.829, 21.956]], "upper_crystal": {"fills_the_heights_above_A": 22.847, "vectors_A": [[-2.2614, 1.1307, 0.0], [-1.1307, -2.2614, 0.0], [1.6961, 0.5654, 1.7878]], "atoms_A": [["Cu", 2.477, 7.656, 20.165]]}}, "run_times": ["r²SCAN relaxation between two leads, in our DFT code (100 atoms): 19 s on one H200.", "r²SCAN relaxation of a bicrystal and its third vector, in our DFT code, 2 runs (150 to 151 atoms): 20 to 23 s each on one H100.", "r²SCAN relaxation between two leads, in our DFT code (191 atoms): 26 s on one H100.", "r²SCAN transmission in our DFT code, 2 runs (140 to 271 atoms): 168 to 289 s each on one H100.", "PBEsol transmission in our DFT code, 2 runs (140 to 271 atoms): 196 to 423 s each on one H100.", "LAK transmission in our DFT code (271 atoms): 434 s on one H100.", "LAK transmission in our DFT code (140 atoms): 1,761 s on 32 vCPUs (AMD EPYC)."]}